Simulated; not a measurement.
{"formula": "Co2Ni9Ir", "space_group": "P4/mmm", "property": "orbital make-up of the electronic states", "method": {"name": "r²SCAN, with Löwdin's projections of the states", "program": "our DFT code", "known_error": "In our tests on 61 crystals, our DFT code and VASP agreed within 0.05 eV on a centre and 1 point on a share nine times in ten, but another choice of orbitals often changes a share by 10 to 60% of itself, and typically moves a centre by 0.1 eV, or by 0.3 for an early metal's d and 0.7 for a metal's p."}, "notes": ["Our DFT code projects the states on free atoms' orbitals, made orthogonal by Löwdin's method, and our own script averages over energy, so counts and shares are approximate.", "A shell's centre is the mean energy of the middle 80% of its filled states, over all its element's atoms, and its marks are the means around their 10% and 90% points. Its count includes its share of the bonds, so a formally empty shell has one too.", "Energies are from the Fermi level, and states are counted down to −12 eV. A shell may have gaps between its marks, so its centre is a mean and needn't be a level. Weight in a distant band can pull a mark far out, and the centre too.", "Densities of states are of both spins, and are converged to about 5%, except beside narrow peaks and in dips. Those at the Fermi level are averaged over about 0.1 eV, so beside a steep edge they take in its tail.", "The rest of the states lies in shells that aren't named, such as most elements' outer s, or in no orbital, as between the atoms. Most metals' empty p shells aren't projected on, so their neighbours' counts and shares take in part of that weight.", "These states are calculated without spin–orbit coupling, which would split Ir 5d.", "The remaining notes are on the crystal's structure and ground state.", "r²SCAN puts the magnetic metals Cr, Fe and Co too low in energy beside many of their compounds, so one that has been made can seem unstable, most of all where that element is among its competing phases.", "The magnetic orders were compared without spin–orbit coupling, which is strong on Ir, and can change which is lowest.", "r²SCAN can give a metal moments that are too large, or that the real one lacks, and can choose the wrong order."], "values": {"filled_shells": {"Co 3d": {"electrons_per_atom": 7.7, "centre_eV": -3.07, "lower_mark_eV": -5.1, "upper_mark_eV": -0.9}, "Ni 3d": {"electrons_per_atom": 8.8, "centre_eV": -2.46, "lower_mark_eV": -4.5, "upper_mark_eV": -0.9}, "Ir 5d": {"electrons_per_atom": 8.1, "centre_eV": -3.45, "lower_mark_eV": -5.7, "upper_mark_eV": -0.6}}, "states_at_the_fermi_level_per_eV_per_atom": 1.13, "mean_states_per_eV_per_atom_in_ranges_from_the_fermi_level": {"−1.5 to 0 eV": 1.47, "−0.3 to 0 eV": 0.95, "0 to 0.3 eV": 1.22, "0 to 1.5 eV": 0.83}, "shares_at_the_fermi_level_percent": {"Ni 3d": 68, "Co 3d": 16, "Ir 5d": 7, "the rest": 8}, "states_at_the_fermi_level_per_eV_per_atom_of_its_element": {"Co 3d": 1.1, "Ni 3d": 1.02, "Ir 5d": 1.0}}, "structure": {"cell": {"a": 3.564, "c": 10.375}, "sites": [["Co", "2g", 0, 0, 0.3386], ["Ni", "1c", 0.5, 0.5, 0], ["Ni", "2e", 0, 0.5, 0.5], ["Ni", "2h", 0.5, 0.5, 0.337], ["Ni", "4i", 0, 0.5, 0.1752], ["Ir", "1a", 0, 0, 0]], "relaxed_in": "r²SCAN", "starting_structure": "a calculated one from the Alexandria database"}, "ground_state": {"method": "r²SCAN", "program": "our DFT code", "energy_above_hull_meV_per_atom": 33, "magnetic_order": "ferromagnetic"}, "notes_on_the_results": {"notes": ["Within 1.5 eV of the Fermi level the density of states, per eV and atom and averaged over about 0.1 eV, is highest (2.72) at −1.45 eV. Within 1.5 eV of the Fermi level it is lowest (0.30) at the upper end of that range."]}, "run_times": {"this_property": ["Our DFT code, r²SCAN single point with density of states (12 atoms, 400 k-points, 2,268-point k-mesh for the density of states, spin-polarised): 63 s on 16 vCPUs (AMD EPYC)."]}}